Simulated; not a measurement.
{"formula": "CaY2Pt9", "space_group": "R-3m", "property": "Bader charges", "method": {"name": "r²SCAN, with Bader's analysis of the density", "program": "our DFT code", "known_error": "In our tests on over 100 crystals, our DFT code's and VASP's mean charges of an element differed by 0.01 e in the median, and by about 0.3 e at most, in perchlorates, where our DFT code's match a calculation with all the electrons."}, "notes": ["Sites are numbered by element in the order of the structure's list, and are given only where an element's atoms differ by 0.05 e or more.", "A Bader charge is not an oxidation state: in a salt it's usually smaller, and in an alloy it also counts how the atoms share the space.", "Our own script averages the atoms' charges, and gives any maximum of the density on a bond between two like atoms of a non-metal or metalloid to those atoms.", "Electrons between the atoms, as in an electride, count as an atom's unless the density has a maximum there.", "The values leave out spin–orbit coupling."], "structure": {"cell": {"a": 5.385, "c": 26.368}, "sites": [["Ca", "3a", 0, 0, 0], ["Y", "6c", 0, 0, 0.1391], ["Pt", "3b", 0, 0, 0.5], ["Pt", "6c", 0, 0, 0.3327], ["Pt", "18h", 0.1643, 0.8357, 0.2481]], "relaxed_in": "r²SCAN", "starting_structure": "a calculated one from the Alexandria database"}, "values": {"mean_charges_e": {"Ca": 1.48, "Y": 1.84, "Pt": -0.57}, "charges_of_unlike_sites_e": {"Pt1": -0.69, "Pt2": -0.4, "Pt3": -0.61}, "mean_basin_volumes_Å3": {"Ca": 13.3, "Y": 14.5, "Pt": 19.8}}, "ground_state": {"method": "r²SCAN", "program": "our DFT code", "energy_above_hull_meV_per_atom": 46, "magnetic_order": "none"}, "run_times": {"this_property": ["Our DFT code, r²SCAN single point with Bader charges (12 atoms, 500 k-points): 57 s on 4 vCPUs (Intel Xeon)."]}}